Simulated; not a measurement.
{"material": "amorphous Bi₂₁Si₁₀Te₆₉ oxide", "nominal_atomic_percent": {"Bi": 7.25, "O": 65.46, "Si": 3.45, "Te": 23.83}, "how_its_cells_were_made": "The learned potential PET-MAD-S 1.6 cooled 6 melts of about 101 atoms (starting temperature 2800 to 3100 K) at 62 to 69 K/ps, with its pressure corrected to DFT's, to 45% of their starting temperature, and then to 300 K in a few ps. VASP, in r²SCAN+rVV10 without spin, then relaxed each glass's atoms and volume at 0 K. Springs kept the hot anions from pairing. So fast a quench leaves more disorder than a real glass has, and the composition may really crystallise or unmix.", "cell": "Number 6 of 6. One cell's values scatter about the glass's.", "atoms_in_the_cell": {"Bi": 8, "O": 66, "Si": 3, "Te": 24}, "structure": {"method": "A learned potential's quench, last relaxed in r²SCAN+rVV10 by our DFT code.", "cubic_cell_side_angstrom": 11.71, "positions_angstrom": {"Bi": [[6.59, 6.71, 2.83], [9.06, 1.64, 8.76], [8.08, 10.03, 6.43], [11.14, 6.52, 7.17], [0.32, 8.53, 11.02], [4.45, 0.22, 7.78], [6.8, 4.83, 9.32], [8.74, 10.49, 1.57]], "O": [[7.54, 6.94, 10.52], [7.31, 6.23, 7.59], [8.39, 7.03, 1.69], [11.21, 11.07, 11.42], [9.63, 11.54, 6.66], [1.89, 10.27, 10.99], [7.39, 3.16, 0.65], [5.13, 6.08, 9.96], [5.16, 3.27, 11.03], [2.35, 7.76, 11.22], [10.34, 0.53, 1.97], [5.66, 9.6, 7.23], [5.47, 4.08, 7.82], [1.16, 7.93, 8.76], [0.02, 6.38, 0.02], [6.93, 10.6, 2.67], [9.29, 5.08, 11.42], [2.36, 10.26, 3.79], [0.29, 9.05, 4.3], [3.32, 7.74, 7.04], [0.07, 10.55, 8.83], [0.58, 0.25, 6.4], [6.09, 11.1, 9.92], [4.26, 3.62, 4.31], [10.28, 6.26, 9.17], [4.74, 7.59, 0.43], [1.21, 1.17, 0.37], [4.78, 11.44, 4.04], [0.81, 1.51, 2.97], [10.78, 2.3, 5.97], [0.1, 4.45, 7.59], [6.98, 4.58, 3.08], [6.82, 0.17, 6.23], [8.8, 1.33, 4.47], [4.41, 8.89, 4.79], [9.15, 3.79, 8.94], [3.7, 1.33, 2.07], [2.48, 3.73, 2.24], [11.67, 6.24, 4.54], [3.9, 8.71, 9.44], [3.05, 3.86, 9.14], [6.91, 1.99, 9.43], [8.12, 2.55, 6.96], [0.4, 8.77, 1.63], [7.97, 9.53, 11.36], [1.22, 4.08, 11.47], [6.37, 1.65, 2.78], [8.12, 0.62, 0.67], [4.98, 6.15, 4.89], [9.57, 5.39, 6.15], [7.69, 6.92, 4.78], [3.25, 10.96, 6.1], [3.17, 4.72, 6.72], [9.82, 2.33, 11.09], [3.09, 9.33, 1.64], [2.46, 11.34, 8.43], [4.17, 1.17, 9.88], [10.04, 8.38, 6.11], [3.49, 5.14, 11.69], [8.32, 10.0, 8.59], [3.73, 2.15, 7.14], [9.43, 10.06, 4.09], [11.44, 4.63, 2.15], [1.08, 3.76, 4.74], [11.38, 2.03, 8.65], [5.96, 5.45, 0.88]], "Si": [[3.71, 10.39, 4.69], [4.86, 6.08, 11.54], [3.94, 3.63, 7.72]], "Te": [[11.2, 4.49, 4.08], [1.22, 5.37, 1.12], [3.67, 9.18, 11.5], [3.16, 3.31, 10.99], [9.11, 2.19, 1.08], [2.88, 7.2, 8.95], [6.97, 9.41, 9.78], [5.83, 1.28, 10.76], [10.23, 8.34, 4.23], [0.86, 0.08, 10.28], [0.47, 0.09, 1.7], [7.26, 1.83, 5.48], [3.38, 5.16, 4.85], [5.42, 0.08, 2.27], [2.63, 2.26, 3.38], [0.59, 2.68, 7.16], [1.26, 10.43, 7.29], [10.54, 0.53, 5.17], [5.94, 3.58, 1.82], [5.11, 8.02, 6.38], [7.71, 5.4, 5.96], [9.02, 7.0, 11.6], [1.76, 8.6, 2.93], [10.54, 4.53, 9.99]]}}, "density": {"method": "The volume that VASP's r²SCAN+rVV10 gave after the learned potential's quench.", "known_error": "It was 4% from the measured density (root mean square) in 45 oxide glasses and dense films.", "g_per_cm3": 6.07}, "thermal_conductivity": {"method": "Calculated by the harmonic theory of Allen and Feldman, in r²SCAN+rVV10 without spin, by our plane-wave PAW DFT code. That relaxed the cell's atoms again at its volume, to 0.003 eV/Å, and found its force constants by perturbation theory, at 500 eV and Γ. They were interpolated to 4×4×4 wavevectors, with the long-ranged forces of the Born charges. A mode's diffusivity sums its couplings to the others by the heat flux, and we gave that sum's delta function a Gaussian's standard deviation of 0.88 meV, which is four spacings of the lower half of the modes. The modes have Bose–Einstein statistics, and the structure is frozen at every temperature. Anharmonicity, the long free paths of sound waves, any electrons' heat and a film's interfaces are left out.", "known_error": "It usually reads low, and it failed its check on films. For about 55 bulk oxide glasses at room temperature, it gave a median 0.8 of the measured value, and 0.65 to 1.1 for eight in ten. About a quarter of those were measured as diffusivities, which we multiplied by our own heat capacities. For 19 oxide and nitride films the median was 0.8 too, but that range was 0.5 to 1.6, and it predicted the changes between one laboratory's films no better than assuming none. In–Zn and In–Ga–Zn oxides read 0.45 to 0.75, and no oxide of Hf or Zr could be checked. Other temperatures are nearly unchecked, and the cold values can be much lower still, as Si₃N₄'s was at 100 K.", "at_300_k_w_per_m_k": 0.482, "along_x_y_and_z_at_300_k_w_per_m_k": [0.46, 0.486, 0.5], "by_temperature_w_per_m_k": {"100 K": 0.293, "150 K": 0.368, "200 K": 0.419, "250 K": 0.456, "300 K": 0.482, "400 K": 0.515, "500 K": 0.534, "600 K": 0.545}}, "dielectric_response": {"method": "Perturbation theory in r²SCAN+rVV10 by our DFT code, on a shifted 2×2×2 mesh, with the ions' part from the harmonic modes at Γ. One soft mode can dominate that part in a cell.", "known_error": "These weren't themselves checked against measurements. In 356 oxide cells both constants were a median 2% above those of a method in VASP, whose static constant erred by about 25% against measured oxides. That one was 1.6 to 1.8 times too high for five of nine films with much La or Zr, and only 0.4 to 0.6 of the four highest measured constants, those of Nb₂O₅, SrTa₂O₆, LaLuO₃ and a bismuth borate.", "electronic_dielectric_constant": 4.47, "static_dielectric_constant": 21.6, "mean_born_charges_e": {"Bi": 4.38, "O": -2.2, "Si": 3.83, "Te": 4.12}}, "run_times": ["r²SCAN+rVV10 relaxation, perturbation theory with a field and Allen–Feldman sums in our DFT code (101 atoms): 814 s on 16 vCPUs (AMD EPYC)."]}